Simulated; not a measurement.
{"formula": "Ba3Cu2Si4", "space_group": "C2/m", "property": "optical response and colour of a metal", "method": {"name": "r²SCAN", "program": "dft", "known_error": "In our tests on 21 metals, its reflectance near 633 nm missed the measured one by 4 percentage points in the median, but by 19 to 28 in copper, TiN and AuAl₂, and in an earlier test by 38 in VN."}, "notes": ["The spectrum is that of independent particles, without local fields or spin–orbit coupling. The free electrons' damping isn't calculated, but taken as 0.1 eV. The transitions between bands are smeared by 0.1 eV, and their lifetimes, which would smooth peaks and dips, are left out.", "A reflectance is a flat surface's at normal incidence, and the colour is that of its mirror reflection in daylight. They and ε are means over polarisations. The film is free-standing and has that mean ε, and the sunlight is AM1.5G. The sphere is far smaller than the wavelength, and a value for a range is a mean over photon energy. The dip is the lowest clear local minimum from 390 to 750 nm, and its place is only rough.", "r²SCAN puts the filled d bands of Cu too high, so any transitions from them begin too low, in a true metal by some tenths of an eV.", "The lowest plasmon is taken as the first energy at which ε₁ rises through zero with an ε₂ under 2, or under 5 if that zero is sharp. The strongest peak of energy loss can lie far higher. Over 8 eV ε₁ often grazes zero, so the plasmon can be many eV wide, and another zero could have counted. Its energy hasn't been tested against measurement."], "structure": {"cell": {"a": 12.466, "b": 4.121, "c": 8.859, "beta": 91.48}, "sites": [["Ba", "2a", 0, 0, 0], ["Ba", "4i", 0.3338, 0, 0.3358], ["Cu", "4i", 0.3906, 0, 0.7217], ["Si", "4i", 0.0527, 0, 0.3893], ["Si", "4i", 0.2807, 0, 0.938]], "relaxed_in": "r²SCAN", "starting_structure": "a calculated one from the Alexandria database"}, "values": {"unscreened_plasma_energy_of_free_electrons_eV": 2.78, "least_unscreened_plasma_energy_over_polarisations_eV": 1.6, "polarisation_of_plasmon_and_onset": "in the direction in which the crystal conducts best", "lowest_plasmon_eV": 11.12, "interband_onset_eV": null, "reflectance_percent": {"450 nm": 36, "550 nm": 34, "633 nm": 36, "650 nm": 38}, "permittivity_at_633_nm": {"ε1": 3.4, "ε2": 7.2}, "dip_in_reflectance": {"wavelength_nm": 510, "reflectance_percent": 32}, "interband_ε2": {"0.5 eV": 21, "0.75 eV": 25, "1 eV": 15, "1.25 eV": 15, "1.5 eV": 12, "2 eV": 7.0, "3 eV": 11, "5 eV": 7.9}, "colour_CIELAB": {"L*": 64, "a*": 3, "b*": -3, "C*": 4}, "sunlight_absorbed_by_an_opaque_piece_percent": 58, "daylight_through_a_10_nm_film_percent": 46, "width_of_hyperbolic_range_eV": 0.0, "absorption_of_a_small_sphere_in_water_um2_per_um3": {"400 to 700 nm": 15, "700 to 1350 nm": 7.8}, "mean_interband_ε2_from_800_to_2500_nm": 18}, "ground_state": {"method": "r²SCAN", "program": "dft", "energy_above_hull_meV_per_atom": 38, "magnetic_order": "none"}, "notes_on_the_results": {"notes": ["The free electrons' plasma energy is 2.78 eV (3.6 along b, 2.8 at 34° from c and 1.6 at 36° from a). The plasmon is given for light polarised in the direction in which the crystal conducts best. That polarisation's ε₁ first rises through zero at 1.05 eV, but with an ε₂ of 20 that is too damped to count as a plasmon. The lowest zero that is sharp, or has little loss, is the plasmon at 11.12 eV.", "Up to 8 eV, the mean ε₂ of the transitions between bands has a local peak of 11 at 3.0 eV. For light polarised in the direction in which the crystal conducts best, the ε₂ of the transitions between bands is already over 1 at 0.3 eV, the lowest energy that is looked at, so no onset is given. A clear window, in which it stays under 1 just above the plasmon, is looked for only where the plasmon lies under 5 eV.", "At 633 nm, by axis, ε is −1.1 + 6.8i at 31° from c, 1.6 + 8.3i along b and 9.7 + 6.6i at 32° from a. Depending on the polarisation, the reflectance runs from 32 to 40%, a contrast of 8 points.", "Between 0.5 and 5 eV, a small sphere of it in water absorbs with its most prominent peak at 1.95 eV, where its cross-section for each volume is 17 μm² per μm³ and ε is −1.3 + 6.9i for the polarisation that absorbs most. By 5 eV that cross-section has risen further, to 63. The sphere's plasmon needs ε₁ near −3.5 and a small ε₂.", "From 3.45 eV to 5.34 eV, ε₁ is negative for one polarisation and positive for another, and that is the widest of several such stretches. But to count as hyperbolic it has to be larger in size than ε₂ in both, and no such range is 0.05 eV wide. Within that stretch it comes nearest at 4.52 eV, where ε is −1.9 + 7.3i at 35° from c and 4.7 + 8.5i at 36° from a."]}, "run_times": {"this_property": ["r²SCAN single point with independent-particle optics (9 atoms, 288 k-points, 144-point k-mesh for the optics, 122 bands, k·p interpolation between the k-points): 1.7 min on 4 vCPUs (AMD EPYC)."]}}